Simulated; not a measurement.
{"formula": "HgPtBr5", "space_group": "C2/c", "property": "electric field gradients and quadrupole couplings", "method": {"name": "r²SCAN+rVV10", "program": "dft", "known_error": "These runs use's own PAW data, which differ from the ground state's."}, "notes": ["The gradients are for atoms at rest. Vzz is the tensor's principal value of largest size. A coupling is the size of eQVzz/h, for the isotope's tabulated quadrupole moment Q (Stone, IAEA, INDC(NDS)-0833, 2021). A site's number counts its element's sites in the structure's order.", "Spin–orbit coupling is left out, which can move the gradients at and beside Hg and Pt. In our tests it moved some heavy elements' by next to nothing, and Bi's in Bi₂Se₃ by over half.", "We haven't compared a gradient at Hg with measurement, so the known error doesn't cover it."], "caution": "Some of these results are doubtful; see the notes after them.", "values": {"sites": {"Hg": {"Vzz_1e21_V_per_m2": 22.0, "asymmetry": 0.54, "Vzz_axis": "at 84° to its shortest bond (to Br)", "isotope": "201Hg", "quadrupole_coupling_size_MHz": 206, "highest_NQR_line_MHz": 108}, "Pt": {"Vzz_1e21_V_per_m2": null}, "Br1": {"Vzz_1e21_V_per_m2": 52.2, "asymmetry": 0.7, "isotope": "79Br", "quadrupole_coupling_size_MHz": 389, "highest_NQR_line_MHz": 210}, "Br2": {"Vzz_1e21_V_per_m2": 46.0, "asymmetry": 0.64, "isotope": "79Br", "quadrupole_coupling_size_MHz": 343, "highest_NQR_line_MHz": 183}, "Br3": {"Vzz_1e21_V_per_m2": -40.8, "asymmetry": 0.91, "isotope": "79Br", "quadrupole_coupling_size_MHz": 305, "highest_NQR_line_MHz": 172}}}, "structure": {"cell": {"a": 9.845, "b": 8.62, "c": 10.106, "beta": 113.1}, "sites": [["Hg", "4e", 0, 0.0706, 0.25], ["Pt", "4c", 0.25, 0.25, 0], ["Br", "4e", 0, 0.7423, 0.25], ["Br", "8f", 0.0989, 0.3221, 0.1346], ["Br", "8f", 0.2051, -0.0277, 0.0187]], "relaxed_in": "r²SCAN+rVV10", "starting_structure": "a calculated one from the Alexandria database"}, "ground_state": {"method": "r²SCAN+rVV10", "program": "dft", "energy_above_hull_meV_per_atom": 24, "magnetic_order": "none"}, "notes_on_the_results": {"notes": ["In 10²¹ V/m², Vzz comes out as −4.29 (asymmetry 0.30) at Pt. That isn't given as a value, since it's what is left of large parts that cancel, on which our codes have disagreed.", "At Br1, Br2 and Br3, a coarser mesh of k-points may change the gradient by up to a quarter, or by 0.04 × 10²¹ V/m² where it is small.", "Where the asymmetry is near 1, Vzz's sign and axis say little.", "The remaining notes are on the crystal's structure and ground state.", "The crystal's relaxation moved far from the starting structure.", "The ground state's bands, in r²SCAN+rVV10, touch or overlap only slightly, and that functional can close a real gap."]}, "run_times": {"this_property": ["r²SCAN+rVV10 single point with electric field gradients (14 atoms, 512 k-points): 3.0 min on 4 vCPUs (Intel Xeon).", "r²SCAN+rVV10 single point with electric field gradients on a coarser k-mesh as a check (14 atoms, 240 k-points): 2.3 min on 4 vCPUs (Intel Xeon).", "Together these used 21 vCPU-minutes."]}}